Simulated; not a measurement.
{"formula": "NaNd(SO4)2", "space_group": "P-1", "property": "electronic permittivity and Born charges", "method": {"name": "HSE06 perturbation theory, with the ions held, on the structure from r²SCAN", "program": "our DFT code", "known_error": "In our tests of HSE06 on 19 crystals without moments, the electronic permittivity was typically 2% from the measured one, and at worst 35% too low, but no tested crystal had 4f in the core."}, "notes": ["The indices and the reflectance, at normal incidence, hold well below the gap and above the vibrations, and the polarisability is by Clausius and Mossotti's relation. A single permittivity is a mean over directions, and the single index and the reflectance follow from the mean electronic permittivity. The principal indices are listed lowest first, and the birefringence is their spread.", "Tensors have x along a and y in the plane of a and b, and a Born tensor is that of the atom at its site's listed position, with a row for each direction of the field. An element's sites are numbered in the structure's order.", "The structure's stability wasn't tested in HSE06.", "The remaining notes are on the crystal's structure and ground state.", "Nd is calculated as trivalent, with its 4f electrons held in the core, so their moment and levels are left out. Its PAW file is pslibrary's, regenerated with an added f projector that was set by agreement with VASP.", "The gap in r²SCAN is usually too narrow, but the 4f levels that are left out, above all Pr's and Tb's, can really lie inside a wide gap, and make the real one narrower still."], "caution": "Some of these results are doubtful; see the notes after them.", "structure": {"cell": {"a": 6.313, "b": 6.952, "c": 7.123, "alpha": 99.05, "beta": 96.35, "gamma": 90.7}, "sites": [["Na", "2i", 0.0595, 0.193, 0.2876], ["Nd", "2i", 0.3618, 0.6947, 0.2048], ["S", "2i", 0.1323, 0.3177, 0.7856], ["S", "2i", 0.4361, 0.7873, 0.7144], ["O", "2i", 0.0023, 0.1608, 0.8406], ["O", "2i", 0.0175, 0.5268, 0.2494], ["O", "2i", 0.247, 0.2458, 0.621], ["O", "2i", 0.2856, 0.7927, 0.5404], ["O", "2i", 0.3026, 0.393, 0.9445], ["O", "2i", 0.3115, 0.794, 0.879], ["O", "2i", 0.4108, 0.0446, 0.2535], ["O", "2i", 0.4399, 0.391, 0.3126]], "relaxed_in": "r²SCAN", "starting_structure": "a measured one from the Crystallography Open Database"}, "values": {"electronic_permittivity": 2.62, "refractive_index": 1.62, "principal_refractive_indices": [1.598, 1.606, 1.649], "birefringence": 0.051, "reflectance_below_the_gap": 0.056, "electronic_polarisability_Å3_per_formula_unit": 12.8, "electronic_permittivity_tensor": [[2.72, 0.02, -0.01], [0.02, 2.57, 0.01], [-0.01, 0.01, 2.56]], "born_charges_e": [{"site": "Na", "mean": 1.19, "tensor": [[1.29, -0.03, 0.01], [0, 1.19, 0], [0.04, -0.04, 1.1]]}, {"site": "Nd", "mean": 4.07, "tensor": [[4.23, 0.14, 0.02], [-0.07, 4.06, -0.05], [-0.18, 0.14, 3.92]]}, {"site": "S1", "mean": 3.45, "tensor": [[4.5, 0.14, 0.04], [0.2, 2.86, 0.23], [0.18, 0.13, 2.97]]}, {"site": "S2", "mean": 3.84, "tensor": [[3.28, -0.08, -0.13], [0.27, 4.22, 0.03], [0.15, -0.21, 4.02]]}, {"site": "O1", "mean": -1.49, "tensor": [[-2.07, -0.45, 0.16], [-0.38, -1.49, 0.14], [0.08, 0.11, -0.89]]}, {"site": "O2", "mean": -1.46, "tensor": [[-2.1, 0.36, -0.09], [0.31, -1.43, 0.09], [-0.11, 0.12, -0.87]]}, {"site": "O3", "mean": -1.41, "tensor": [[-1.88, 0.12, 0.4], [0.09, -0.85, -0.22], [0.32, -0.19, -1.51]]}, {"site": "O4", "mean": -1.61, "tensor": [[-1.22, 0.09, -0.35], [0.07, -1.01, 0.12], [-0.45, 0.1, -2.61]]}, {"site": "O5", "mean": -1.64, "tensor": [[-2.11, -0.23, -0.58], [-0.18, -1.08, -0.48], [-0.49, -0.46, -1.74]]}, {"site": "O6", "mean": -1.59, "tensor": [[-1.32, -0.11, 0.59], [-0.19, -1.15, 0.36], [0.6, 0.37, -2.3]]}, {"site": "O7", "mean": -1.69, "tensor": [[-1.34, -0.58, -0.09], [-0.87, -2.72, -0.3], [-0.12, -0.25, -1.03]]}, {"site": "O8", "mean": -1.65, "tensor": [[-1.27, 0.63, 0.03], [0.75, -2.6, 0.06], [-0.02, 0.18, -1.06]]}]}, "ground_state": {"method": "r²SCAN", "program": "our DFT code", "energy_above_hull_meV_per_atom": 0, "magnetic_order_without_4f_moments": "none"}, "notes_on_the_results": {"notes": ["The field's k-mesh was a little too coarse. So HSE06's response is corrected by two thirds of the change that r²SCAN shows from that mesh to a converged one, since HSE06's electronic permittivity changed by about that share in our tests. Uncorrected, the mean electronic permittivity is 2.61."]}, "run_times": {"this_property": ["Our DFT code, HSE06 single point (24 atoms, 12 k-points): 47 s on 16 vCPUs (Intel Xeon).", "Our DFT code, HSE06 DFPT permittivity and Born charges with their ground state (24 atoms, 12 k-points): 5.0 min on 16 vCPUs (AMD EPYC).", "Our DFT code, r²SCAN DFPT permittivity and Born charges with their ground state, 2 runs (24 atoms): 58 s (12 k-points) and 95 s (36 k-points) on 16 vCPUs.", "Together these used 2.2 vCPU-hours."]}}